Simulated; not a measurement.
{"material": "Cmc2₁ WP₂(021) on P4/nmm CuMnAs(100)", "family": "joints between two conductors", "design": {"substrate": "CuMnAs", "film": "WP2", "fit": 1}, "method": "One abrupt interface between two stoichiometric slabs in vacuum, at 0 K, with the film strained to the substrate. Indices are on the axes of each space group's standard setting. Each crystal was relaxed beforehand in r²SCAN+rVV10 in VASP. The learned potential PET-MAD ranked its faces and endings, and with D3 chose the arrangement, and but for magnetic metals and some other magnets set the film's thinning and inner displacements and each slab's far face, which DFT holds as they are. r²SCAN+rVV10 in our DFT code (PAW, 480 eV, dipole correction) relaxed up to 6 Å on each side of the interface, and the same atoms of each slab alone, for up to three pairs of endings. The values are those of the pair with the highest work of separation less the cost of its two cuts, which is the potential's less what the bare slabs gain in DFT.", "check_against_measurements": {"summary": "The works were compared with published values for 30 pairs. The 6 pairs of solid elements, whose values rest on estimated surface energies, were 0.27 J/m² off (root mean square), but the 24 of a metal on a carbide, nitride or boride, mostly measured as liquid drops and then raised by 28% (the median by which the solid metals' calculated surface energies exceed their liquids' measured surface tensions), were 1.3 J/m² too high on average, and their differences hardly beat predicting none (1.15 against 1.26 J/m²). The work functions of 41 faces, nearly all of elements, were 0.31 eV off, and 0.11 eV too low on average. Works between other compounds, and the distance, are unchecked. About a fifth of the library was added after this comparison: most of its magnets, ordered alloys and semimetals, every crystal of over 24 atoms, and those with Pr, Nd or a noble gas.", "properties": {"work of separation": {"bar": "missed, with an error in a change of 1.18 J/m², against a bar of 0.45 and 1.44 for predicting no change", "least_change_taken_as_resolved": "1.45 J/m²"}, "contact potential": {"bar": "missed, with an error in a change of 0.41 eV, against a bar of 0.30 and 0.82 for predicting no change", "least_change_taken_as_resolved": "0.45 eV"}}}, "warnings": ["r²SCAN often makes a magnetic metal's moments too large, as it may CuMnAs's.", "Nothing tests how far the two crystals would react in time, or whether this interface could be grown. Other faces, endings or oxygen contents can give very different values."], "caution": "Some of these results are doubtful; see the notes after them.", "substrate": {"formula": "CuMnAs", "space_group": "P4/nmm", "lattice_lengths_A": [3.777, 3.777, 6.269], "face": "(100)", "cells_in_the_ending": 1, "outer_planes_before_relaxing": "CuMnAs, CuMnAs at 1.9 Å", "on_the_relaxed_bare_face": "each element's outermost atom lies at a depth of 0.0 Å for As, 0.3 Å for Cu and 0.3 Å for Mn", "space_group_note": "The group is that without the spins. The cell was relaxed in a magnetic order of lower symmetry.", "bare_work_function_eV": 4.32}, "film": {"formula": "WP2", "space_group": "Cmc2_1", "lattice_lengths_A": [3.172, 11.144, 4.972], "face": "(021)", "cells_in_the_ending": 1, "outer_planes_before_relaxing": "P₂, P at 1.3 Å, W at 1.6 Å, W at 2.1 Å", "on_the_relaxed_bare_face": "each element's outermost atom lies at a depth of 0.0 Å for P and 1.8 Å for W", "note": "The lattice lengths are the unstrained crystal's, and the bare levels the strained film's.", "bare_work_function_eV": 5.16}, "fit": "3 cells of WP₂(021) on 3 of CuMnAs(100), with [11-2] along [011], in 71.0 Å² and 135 atoms; the film is strained by +4.9% and −4.7% in the plane and +0.0% along its normal", "values": {"work_of_separation_J_per_m2": 1.68, "shortest_distance_across_A": 2.27, "contact_potential_eV": 0.84}, "standard_errors": {}, "definitions": {"work_of_separation_J_per_m2": "The energy to part the interface into two relaxed slabs, with the film still strained.", "shortest_distance_across_A": "The shortest distance between an atom of the substrate and one of the film.", "contact_potential_eV": "The film's work function less the substrate's, on the bare faces that join."}, "search": ["the learned potential PET-MAD, with D3's dispersion, relaxed 32 placings, and has a work of separation of 2.20 J/m² for this one", "CuMnAs ends, before relaxing and in one cell of its face, in CuMnAs, CuMnAs at 1.9 Å", "WP₂ ends, before relaxing and in one cell of its face, in P₂, P at 1.3 Å, W at 1.6 Å, W at 2.1 Å", "the potential has no spin, and was given Ti in place of Mn", "in the search, magnetic CuMnAs kept its bulk's structure throughout"], "other_endings": [], "bonding": "shortest distance across 2.27 Å (P–Cu, the film's atom first); contacts within 1.17 times their covalent radii and 0.7 Å of both atoms' shortest: P–Cu 5.6 per nm² at 2.27–2.70 Å, P–As 2.8 per nm² at 2.28–2.42 Å, P–Mn 8.4 per nm² at 2.43–2.56 Å, W–Mn 1.4 per nm² at 2.99 Å", "magnetism": ["bulk CuMnAs is antiferromagnetic, with 4.0 µB on Mn, which came lowest from 8 collinear starts in VASP's r²SCAN before it was relaxed, by 18 meV for each magnetic atom; longer and non-collinear orders weren't tried, and the real crystal's may differ", "in our DFT code's spheres, which differ from VASP's, its magnetic atoms nearest the interface have 3.9 µB on Mn, against 4.1 µB on Mn at the bare face; inside the slab they have 3.9 µB on Mn", "CuMnAs's cells are counted as magnetic ones, and its slab's moments needn't cancel", "with spins started as in the bulk, the joined cell has −11.8 µB, and its parts −14.7"], "moments_of_the_structures_atoms_bohr_magnetons": [-4.12, -0.01, -0.04, 3.88, -0.01, -0.01, -3.93, -0.01, -0.0, 3.93, -0.0, -0.01, -3.92, -0.0, -0.0, 3.86, 0.0, -0.01, -3.92, -0.03, -0.04, -4.13, -0.01, -0.04, 3.88, -0.01, -0.01, -3.93, -0.01, -0.01, 3.92, -0.0, -0.01, -3.9, 0.01, -0.01, 3.77, 0.0, 0.01, -3.83, -0.0, -0.02, -4.12, -0.01, -0.04, 3.88, -0.01, -0.01, -3.93, -0.0, -0.0, 3.93, -0.0, -0.01, -3.95, -0.0, 0.01, 3.9, -0.0, -0.01, -3.91, -0.02, -0.0, 0.0, 0.39, 0.09, -0.01, -0.01, 0.01, 0.02, -0.0, 0.0, -0.0, -0.0, -0.0, -0.0, -0.0, 0.0, -0.0, 0.0, -0.0, 0.0, 0.05, -0.02, 0.06, 0.01, -0.0, 0.0, 0.38, 0.05, -0.01, -0.01, 0.0, 0.02, -0.01, -0.0, -0.0, -0.0, -0.0, -0.0, -0.0, 0.0, -0.0, -0.0, 0.0, -0.0, 0.02, 0.03, -0.02, -0.0, 0.01, 0.0, 0.38, 0.06, -0.01, -0.01, 0.01, 0.02, -0.01, 0.0, -0.0, -0.0, -0.0, -0.0, 0.0, 0.01, -0.0, 0.0, 0.0, -0.0, 0.0, 0.1, -0.01, -0.01, -0.01], "structure": {"cell_A": [[3.777, 6.269, 0.0], [-7.554, 6.269, 0.0], [0.0, 0.0, 40.32]], "symbols": "Mn Cu As Mn Cu As Mn Cu As Mn Cu As Mn Cu As Mn Cu As Mn Cu As Mn Cu As Mn Cu As Mn Cu As Mn Cu As Mn Cu As Mn Cu As Mn Cu As Mn Cu As Mn Cu As Mn Cu As Mn Cu As Mn Cu As Mn Cu As Mn Cu As P W W P P P P W W P P P P W W P P P P W W P P P P W W P P P P W W P P P P W W P P P P W W P P P P W W P P P P W W P P P P W W P P P P W W P P P", "substrate_atoms": 63, "positions_from_the_learned_potential_A": [[-3.78, 8.4, 6.62], [-1.89, 6.27, 6.62], [-3.78, 10.88, 6.62], [-1.89, 10.41, 8.51], [-3.78, 6.27, 8.51], [-1.89, 7.92, 8.51], [-3.78, 8.4, 10.4], [-1.89, 6.27, 10.4], [-3.78, 10.88, 10.4], [-1.89, 10.41, 12.29], [-3.78, 6.27, 12.29], [-1.89, 7.92, 12.29], [-3.78, 8.4, 14.17], [-1.89, 6.27, 14.17], [-3.78, 10.88, 14.17], [-1.89, 10.41, 16.06], [-3.78, 6.27, 16.06], [-1.89, 7.92, 16.06], [-3.78, 8.4, 17.95], [-1.89, 6.27, 17.95], [-3.78, 10.88, 17.95], [0.0, 2.13, 6.62], [-5.67, 6.27, 6.62], [-0.0, 4.61, 6.62], [1.89, 4.14, 8.51], [0.0, 0.0, 8.51], [-5.67, 7.92, 8.51], [0.0, 2.13, 10.4], [-5.67, 6.27, 10.4], [-0.0, 4.61, 10.4], [1.89, 4.14, 12.29], [0.0, 0.0, 12.29], [-5.67, 7.92, 12.29], [0.0, 2.13, 14.17], [-5.67, 6.27, 14.17], [-0.0, 4.61, 14.17], [1.89, 4.14, 16.06], [0.0, 0.0, 16.06], [-5.67, 7.92, 16.06], [0.0, 2.13, 17.95], [-5.67, 6.27, 17.95], [-0.0, 4.61, 17.95], [0.0, 8.4, 6.62], [1.89, 6.27, 6.62], [-3.78, 4.61, 6.62], [-1.89, 4.14, 8.51], [0.0, 6.27, 8.51], [-1.89, 1.66, 8.51], [0.0, 8.4, 10.4], [1.89, 6.27, 10.4], [-3.78, 4.61, 10.4], [-1.89, 4.14, 12.29], [0.0, 6.27, 12.29], [-1.89, 1.66, 12.29], [0.0, 8.4, 14.17], [1.89, 6.27, 14.17], [-3.78, 4.61, 14.17], [-1.89, 4.14, 16.06], [0.0, 6.27, 16.06], [-1.89, 1.66, 16.06], [0.0, 8.4, 17.95], [1.89, 6.27, 17.95], [-3.78, 4.61, 17.95], [-3.78, 9.93, 33.7], [1.42, 3.51, 32.82], [-4.11, 11.95, 32.32], [-0.33, 1.87, 32.35], [-4.92, 8.71, 31.04], [-3.44, 10.22, 30.78], [-0.33, 1.79, 30.12], [-3.99, 12.06, 29.26], [-5.67, 8.0, 28.79], [1.85, 4.15, 28.48], [2.29, 6.88, 27.37], [0.02, 2.09, 27.15], [1.89, 4.08, 26.34], [-5.58, 8.08, 25.56], [-3.44, 10.32, 25.09], [-7.26, 6.46, 24.78], [0.74, 2.91, 23.67], [2.26, 4.38, 23.42], [-7.25, 6.44, 22.63], [-3.36, 10.41, 21.89], [-0.03, 2.27, 21.39], [-5.03, 8.83, 20.72], [3.09, 5.41, 20.08], [-6.76, 6.95, 19.77], [1.25, 5.75, 33.7], [-1.1, 5.6, 32.82], [0.92, 7.77, 32.32], [-2.85, 3.96, 32.35], [0.12, 4.54, 31.04], [1.6, 6.04, 30.78], [-2.85, 3.88, 30.12], [1.04, 7.88, 29.26], [-0.63, 3.82, 28.79], [-0.67, 6.24, 28.48], [-0.23, 8.97, 27.37], [-2.5, 4.18, 27.15], [-0.63, 6.17, 26.34], [-0.54, 3.9, 25.56], [1.6, 6.14, 25.09], [-2.22, 2.28, 24.8], [-1.8, 5.01, 23.68], [-0.32, 6.5, 23.43], [-2.23, 2.22, 22.65], [1.62, 6.21, 21.88], [-2.5, 4.28, 21.43], [-0.06, 4.61, 21.14], [0.57, 7.33, 20.0], [-1.81, 2.76, 19.63], [-1.26, 7.84, 33.7], [-3.62, 7.69, 32.82], [-1.59, 9.86, 32.32], [-5.37, 6.05, 32.35], [-2.4, 6.63, 31.04], [-0.92, 8.13, 30.78], [-5.36, 5.97, 30.12], [-1.48, 9.97, 29.26], [-3.15, 5.91, 28.79], [-3.18, 8.33, 28.48], [-2.75, 11.06, 27.37], [-5.01, 6.27, 27.15], [-3.15, 8.26, 26.34], [-3.06, 5.99, 25.56], [-0.92, 8.23, 25.09], [-4.74, 4.37, 24.82], [-4.3, 7.1, 23.68], [-2.79, 8.56, 23.42], [-4.72, 4.33, 22.67], [-0.87, 8.3, 21.86], [-5.0, 6.45, 21.41], [-2.53, 6.65, 20.74], [-2.22, 9.23, 19.98], [-4.51, 4.57, 20.07]], "relaxed_positions_A": [[-3.78, 8.4, 6.62], [-1.89, 6.27, 6.62], [-3.78, 10.88, 6.62], [-1.89, 10.41, 8.51], [-3.78, 6.27, 8.51], [-1.89, 7.92, 8.51], [-3.78, 8.4, 10.4], [-1.89, 6.27, 10.4], [-3.78, 10.88, 10.4], [-1.89, 10.41, 12.29], [-3.78, 6.27, 12.29], [-1.89, 7.92, 12.29], [-3.81, 8.4, 14.19], [-1.93, 6.29, 14.19], [-3.83, 10.87, 14.16], [-1.96, 10.39, 15.97], [-3.86, 6.43, 16.01], [-1.97, 7.9, 16.13], [-3.86, 7.93, 19.03], [-1.97, 6.29, 18.21], [-4.0, 10.6, 17.77], [0.0, 2.13, 6.62], [-5.67, 6.27, 6.62], [0.0, 4.61, 6.62], [1.89, 4.14, 8.51], [0.0, 0.0, 8.51], [-5.67, 7.92, 8.51], [0.0, 2.13, 10.4], [-5.67, 6.27, 10.4], [0.0, 4.61, 10.4], [1.89, 4.14, 12.29], [0.0, 0.0, 12.29], [-5.67, 7.92, 12.29], [-0.02, 2.12, 14.16], [-5.71, 6.25, 14.15], [-0.04, 4.62, 14.13], [1.65, 4.15, 16.08], [-0.13, -0.05, 16.02], [-5.78, 7.96, 15.98], [-0.07, 2.21, 17.95], [-5.83, 6.22, 17.64], [-0.08, 4.71, 17.96], [0.0, 8.4, 6.62], [1.89, 6.27, 6.62], [-3.78, 4.61, 6.62], [-1.89, 4.14, 8.51], [0.0, 6.27, 8.51], [-1.89, 1.66, 8.51], [0.0, 8.4, 10.4], [1.89, 6.27, 10.4], [-3.78, 4.61, 10.4], [-1.89, 4.14, 12.29], [0.0, 6.27, 12.29], [-1.89, 1.66, 12.29], [-0.05, 8.4, 14.2], [1.85, 6.27, 14.16], [-3.79, 4.62, 14.18], [-1.81, 4.18, 16.1], [-0.08, 6.29, 15.99], [-1.91, 1.67, 16.05], [-0.08, 8.35, 17.76], [1.81, 6.21, 17.83], [-3.84, 4.67, 17.64], [-3.7, 9.94, 33.7], [1.5, 3.51, 32.82], [-4.03, 11.96, 32.32], [-0.25, 1.88, 32.35], [-4.84, 8.72, 31.04], [-3.36, 10.22, 30.77], [-0.25, 1.8, 30.12], [-3.92, 12.07, 29.26], [-5.59, 8.01, 28.79], [1.93, 4.16, 28.48], [2.37, 6.89, 27.37], [0.1, 2.1, 27.15], [1.97, 4.09, 26.34], [-5.5, 8.08, 25.56], [-3.36, 10.33, 25.09], [-7.18, 6.48, 24.78], [0.8, 2.94, 23.66], [2.32, 4.41, 23.42], [-7.15, 6.43, 22.63], [-3.29, 10.42, 21.89], [0.1, 2.22, 21.38], [-5.01, 8.84, 20.99], [3.24, 5.35, 19.94], [-6.62, 6.91, 19.66], [1.33, 5.76, 33.7], [-1.02, 5.6, 32.82], [1.0, 7.78, 32.32], [-2.77, 3.96, 32.35], [0.2, 4.54, 31.04], [1.68, 6.04, 30.77], [-2.77, 3.89, 30.12], [1.12, 7.89, 29.26], [-0.56, 3.83, 28.79], [-0.59, 6.25, 28.48], [-0.15, 8.98, 27.37], [-2.42, 4.19, 27.15], [-0.55, 6.18, 26.34], [-0.46, 3.91, 25.56], [1.68, 6.15, 25.09], [-2.14, 2.3, 24.78], [-1.71, 5.03, 23.66], [-0.2, 6.5, 23.43], [-2.13, 2.22, 22.64], [1.73, 6.2, 21.8], [-2.42, 4.28, 21.41], [0.03, 4.59, 21.08], [0.57, 7.42, 19.91], [-1.71, 2.73, 19.7], [-1.19, 7.85, 33.7], [-3.54, 7.69, 32.82], [-1.51, 9.87, 32.32], [-5.29, 6.05, 32.35], [-2.32, 6.63, 31.04], [-0.84, 8.13, 30.77], [-5.29, 5.98, 30.12], [-1.4, 9.98, 29.26], [-3.07, 5.92, 28.79], [-3.11, 8.34, 28.48], [-2.67, 11.07, 27.37], [-4.94, 6.28, 27.15], [-3.07, 8.27, 26.34], [-2.98, 5.99, 25.56], [-0.84, 8.24, 25.09], [-4.66, 4.39, 24.8], [-4.21, 7.12, 23.66], [-2.69, 8.57, 23.42], [-4.64, 4.34, 22.65], [-0.74, 8.3, 21.88], [-4.92, 6.42, 21.38], [-2.4, 6.65, 20.71], [-2.0, 9.35, 20.01], [-4.29, 4.64, 19.88]], "largest_force_eV_per_A": 0.066}, "notes_on_the_results": {"warnings": ["The crystals have begun to react or mix, and the values include that. These atoms have lost at least half of their shortest bonds to their own crystal, and are bonded to the other: 1 Mn of CuMnAs (from As to P)."]}, "run_times": ["structure search with the learned potential PET-MAD and D3 (135 atoms): 160 s on 16 vCPUs (Intel Xeon).", "r²SCAN+rVV10 relaxation of a slab in our DFT code, 3 runs (63 to 135 atoms): 105 to 1,921 s each on 16 vCPUs (AMD EPYC).", "r²SCAN+rVV10 single point of a slab in our DFT code (135 atoms): 1,517 s on 60 vCPUs (Intel Xeon).", "r²SCAN+rVV10 single point of a slab in our DFT code, 2 runs (63 to 72 atoms): 86 to 237 s each on 16 vCPUs (AMD EPYC)."]}